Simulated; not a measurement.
{"formula": "BaHfZnAs3", "space_group": "P2_1/m", "property": "electric field gradients and quadrupole couplings", "method": {"name": "r²SCAN+rVV10", "program": "dft", "known_error": "In our tests on 74 crystals, 83 quadrupole couplings of various elements lay typically 10% from the measured ones, and within 25% four times in five, though small ones can be far off."}, "notes": ["The gradients are for atoms at rest. Vzz is the tensor's principal value of largest size. A coupling is the size of eQVzz/h, for the isotope's tabulated quadrupole moment Q (Stone, IAEA, INDC(NDS)-0833, 2021). A site's number counts its element's sites in the structure's order.", "Spin–orbit coupling is left out, which can move the gradients at and beside Hf. In our tests it moved some heavy elements' by next to nothing, and Bi's in Bi₂Se₃ by over half."], "caution": "Some of these results are doubtful; see the notes after them.", "values": {"sites": {"Ba": {"Vzz_1e21_V_per_m2": -2.59, "asymmetry": 0.93, "isotope": "137Ba", "quadrupole_coupling_size_MHz": 14.8, "highest_NQR_line_MHz": 8.38}, "Hf": {"Vzz_1e21_V_per_m2": -8.47, "asymmetry": 0.58, "isotope": "177Hf", "quadrupole_coupling_size_MHz": 690, "highest_NQR_line_MHz": 143}, "Zn": {"Vzz_1e21_V_per_m2": 1.69, "asymmetry": 0.66, "isotope": "67Zn", "quadrupole_coupling_size_MHz": 4.97, "highest_NQR_line_MHz": 1.39}, "As1": {"Vzz_1e21_V_per_m2": 8.5, "asymmetry": 0.28, "Vzz_axis": "at 16° to its shortest bond (to Zn)", "isotope": "75As", "quadrupole_coupling_size_MHz": 63.9, "highest_NQR_line_MHz": 32.4}, "As2": {"Vzz_1e21_V_per_m2": 6.53, "asymmetry": 0.71, "Vzz_axis": "at 23° to its shortest bond (to Hf)", "isotope": "75As", "quadrupole_coupling_size_MHz": 49.1, "highest_NQR_line_MHz": 26.6}, "As3": {"Vzz_1e21_V_per_m2": -13.5, "asymmetry": 0.38, "Vzz_axis": "at 63° to its shortest bond (to Zn)", "isotope": "75As", "quadrupole_coupling_size_MHz": 101, "highest_NQR_line_MHz": 51.9}}}, "structure": {"cell": {"a": 8.533, "b": 3.994, "c": 9.366, "beta": 111.21}, "sites": [["Ba", "2e", 0.2208, 0.25, 0.2507], ["Hf", "2e", 0.6786, 0.25, 0.1426], ["Zn", "2e", 0.088, 0.25, 0.5999], ["As", "2e", 0.1117, 0.25, 0.87], ["As", "2e", 0.5296, 0.25, 0.8374], ["As", "2e", 0.7612, 0.25, 0.4527]], "relaxed_in": "r²SCAN+rVV10", "starting_structure": "a calculated one from the Alexandria database"}, "ground_state": {"method": "r²SCAN+rVV10", "program": "dft", "energy_above_hull_meV_per_atom": 65, "magnetic_order": "none"}, "notes_on_the_results": {"notes": ["By Löwdin's projections, As1's p orbital along the axis of Vzz holds 1.30 electrons, and the two across it 1.34 each on average; As2's p orbital along the axis of Vzz holds 1.21 electrons, and the two across it 1.30 each on average; As3's p orbital along the axis of Vzz holds 1.43 electrons, and the two across it 1.33 each on average. These counts move charge from anions to cations, so they compare only between sites with like neighbours, and to about 0.03 electron. In our tests an imbalance of under 0.2 electron followed the gradient poorly.", "At Ba, Hf and Zn, a coarser mesh of k-points may change the gradient by up to a quarter, or by 0.04 × 10²¹ V/m² where it is small.", "Where the asymmetry is near 1, Vzz's sign and axis say little."]}, "run_times": {"this_property": ["r²SCAN+rVV10 single point with electric field gradients, 2 runs (12 atoms): 14 s (320 k-points) and 55 s (630 k-points) on 16 vCPUs.", "r²SCAN+rVV10 single point (12 atoms, 320 k-points): 52 s on 16 vCPUs (Intel Xeon).", "Together these used 32 vCPU-minutes."]}}